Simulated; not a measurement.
{"formula": "Ag4P2S7", "space_group": "C2/c", "property": "electric field gradients and quadrupole couplings", "method": {"name": "r²SCAN", "program": "dft", "known_error": "In our tests on 74 crystals, 83 quadrupole couplings of various elements lay typically 10% from the measured ones, and within 25% four times in five, though small ones can be far off."}, "notes": ["The gradients are for atoms at rest. Vzz is the tensor's principal value of largest size. A coupling is the size of eQVzz/h, for the isotope's tabulated quadrupole moment Q (Stone, IAEA, INDC(NDS)-0833, 2021). A site's number counts its element's sites in the structure's order.", "The remaining notes are on the crystal's structure and ground state.", "r²SCAN puts Cu's and Ag's filled d levels too high, so such a compound's gap is typically 0.6 to 1.1 eV too narrow, and can close."], "caution": "Some of these results are doubtful; see the notes after them.", "values": {"sites": {"Ag1": {"Vzz_1e21_V_per_m2": 10.1, "asymmetry": 0.29}, "Ag2": {"Vzz_1e21_V_per_m2": -6.08, "asymmetry": 0.84}, "P": {"Vzz_1e21_V_per_m2": 2.78, "asymmetry": 0.33}, "S1": {"Vzz_1e21_V_per_m2": -20.9, "asymmetry": 0.6, "Vzz_axis": "at 89° to its shortest bond (to P)", "isotope": "33S", "quadrupole_coupling_size_MHz": 35.0, "highest_NQR_line_MHz": 18.5}, "S2": {"Vzz_1e21_V_per_m2": 18.3, "asymmetry": 0.13, "Vzz_axis": "towards a neighbouring P", "isotope": "33S", "quadrupole_coupling_size_MHz": 30.6, "highest_NQR_line_MHz": 15.4}, "S3": {"Vzz_1e21_V_per_m2": 16.6, "asymmetry": 0.23, "Vzz_axis": "towards a neighbouring P", "isotope": "33S", "quadrupole_coupling_size_MHz": 27.8, "highest_NQR_line_MHz": 14.0}, "S4": {"Vzz_1e21_V_per_m2": 17.9, "asymmetry": 0.21, "Vzz_axis": "towards a neighbouring P", "isotope": "33S", "quadrupole_coupling_size_MHz": 30.0, "highest_NQR_line_MHz": 15.1}}}, "structure": {"cell": {"a": 10.881, "b": 6.547, "c": 16.333, "beta": 106.73}, "sites": [["Ag", "8f", 0.0394, 0.2153, 0.0538], ["Ag", "8f", 0.2421, 0.2084, 0.662], ["P", "8f", 0.1088, 0.1779, 0.8567], ["S", "4e", 0, -0.0024, 0.25], ["S", "8f", 0.0047, 0.3654, 0.5993], ["S", "8f", 0.1731, 0.064, 0.4359], ["S", "8f", 0.2439, 0.1786, 0.1766]], "relaxed_in": "r²SCAN", "starting_structure": "a measured one from the Crystallography Open Database"}, "ground_state": {"method": "r²SCAN", "program": "dft", "energy_above_hull_meV_per_atom": 0, "magnetic_order": "none"}, "notes_on_the_results": {"notes": ["By Löwdin's projections, S1's p orbital along the axis of Vzz holds 1.83 electrons, and the two across it 1.29 each on average; S2's p orbital along the axis of Vzz holds 1.18 electrons, and the two across it 1.75 each on average; S4's p orbital along the axis of Vzz holds 1.19 electrons, and the two across it 1.75 each on average. These counts move charge from anions to cations, so they compare only between sites with like neighbours, and to about 0.03 electron. In our tests such counts followed large changes of a gradient, but not always those of about 10%.", "Where the asymmetry is near 1, Vzz's sign and axis say little."]}, "run_times": {"this_property": ["r²SCAN single point with electric field gradients (26 atoms, 72 k-points): 13 s on 16 vCPUs (AMD EPYC).", "r²SCAN single point (26 atoms, 72 k-points): 15 s on 16 vCPUs (AMD EPYC).", "Together these used 7.5 vCPU-minutes."]}}